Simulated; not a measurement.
{"formula": "V2SiO5", "space_group": "Fddd", "property": "phonon spectrum", "method": {"name": "harmonic phonons by finite displacements in r²SCAN+U", "program": "The DFT code for the forces and phonopy 4.13 for the interpolation, with our own scripts for the force constants and sums", "known_error": "In our tests of r²SCAN on magnetic insulators, mostly with a U, the highest optical frequency at Γ, without any longitudinal shift, was typically 1% from the measured one and at worst 35% (17 crystals), and the entropy, which lacks the spins' part, up to 22% too low (4)."}, "notes": ["The force constants are from frozen waves at 5 distinct wavevectors, on a superlattice that is at least 10 Å across.", "The LO–TO splitting is from Born charges and ε∞ found by perturbation theory with PBEsol+U, on the crystal as relaxed in PBEsol+U, with a U of 2.4 eV on V, so the longitudinal modes and the highest frequency are less sure than the rest.", "The optical frequencies at Γ are without the shift of the longitudinal modes.", "The sums over the modes are given whether or not the crystal survives to each temperature, and leave out anharmonicity, thermal expansion and the spins' part.", "An instability between the calculated wavevectors could be missed, as could a weak one to a uniform strain.", "The Debye temperature is that of a Debye spectrum with the same mean frequency, and can lie far from the usual one, which rests on the sound waves.", "The dispersion's lines are in the reciprocal axes of the conventional cell, and run from Γ up to the wave that doubles the primitive cell. A point with * is interpolated, which is least sure for the lowest branches, and can make a real mode imaginary. At ζ = 0 the longitudinal modes have their shift for that direction.", "Wavevectors q are in the reciprocal axes of the conventional cell.", "The remaining notes are on the crystal's structure and ground state.", "In our tests on oxides, the gap in r²SCAN with a U missed measured ones by 0.5 eV on average, and was about as often too wide as too narrow.", "r²SCAN+U can choose the wrong magnetic order, or give one to a crystal that really has none.", "With a U, an order of the d orbitals can distort a crystal far more than it really does."], "caution": "Some of these results are doubtful; see the notes after them.", "values": {"has_imaginary_modes": false, "highest_frequency_cm-1": 1066, "optical_frequencies_at_gamma_cm-1": [103, 118, 123, 138, 191, 204, 208, 226, 264, 266, 271, 281, 287, 295, 310, 318, 333, 350, 384, 386, 386, 388, 395, 399, 439, 440, 450, 466, 508, 517, 534, 548, 577, 581, 586, 594, 612, 918, 920, 925, 928, 928, 964, 977, 991], "highest_longitudinal_frequency_at_gamma_cm-1": 1042, "frequencies_at_zone_boundary_cm-1": {"q = (0, 0, 1)": [59, 59, 115, 115, 137, 137, 176, 176, 186, 186, 229, 229, 242, 242, 284, 284, 332, 332, 337, 337, 372, 372, 384, 384, 393, 393, 417, 417, 457, 457, 478, 478, 525, 525, 553, 553, 618, 618, 622, 622, 921, 921, 929, 929, 971, 971, 1002, 1002], "q = (1/2, 1/2, 1/2)": [90, 98, 116, 131, 160, 164, 196, 199, 216, 232, 246, 248, 252, 271, 277, 292, 300, 303, 315, 319, 345, 354, 376, 382, 392, 401, 406, 427, 442, 484, 487, 500, 532, 538, 552, 573, 573, 579, 622, 636, 916, 918, 934, 936, 952, 959, 979, 1066], "q = (1, 0, 0)": [118, 118, 154, 154, 211, 211, 230, 230, 243, 243, 247, 247, 272, 272, 277, 277, 283, 283, 314, 314, 316, 316, 375, 375, 380, 380, 412, 412, 464, 464, 518, 518, 534, 534, 567, 567, 594, 594, 600, 600, 891, 891, 957, 957, 988, 988, 994, 994], "q = (0, 1, 0)": [141, 141, 154, 154, 192, 192, 226, 226, 247, 247, 251, 251, 260, 260, 262, 262, 298, 298, 318, 318, 360, 360, 365, 365, 380, 380, 416, 416, 436, 436, 506, 506, 550, 550, 563, 563, 586, 586, 607, 607, 890, 890, 958, 958, 982, 982, 997, 997]}, "dispersion_cm-1": {"(ζ, 0, 0)": {"ζ = 0": [0, 0, 0, 103, 119, 123, 138, 191, 204, 208, 226, 264, 266, 271, 281, 287, 295, 310, 319, 333, 350, 384, 386, 388, 388, 395, 399, 439, 440, 466, 508, 517, 534, 548, 552, 577, 581, 594, 612, 613, 918, 920, 925, 928, 964, 977, 991, 1042], "ζ = 1/2*": [76, 96, 136, 145, 175, 177, 178, 192, 203, 203, 230, 230, 254, 271, 274, 292, 317, 321, 322, 325, 334, 340, 371, 372, 384, 397, 436, 449, 450, 467, 493, 509, 510, 543, 550, 571, 576, 607, 610, 617, 907, 910, 930, 947, 961, 977, 1007, 1035], "ζ = 1": [118, 118, 154, 154, 211, 211, 230, 230, 243, 243, 247, 247, 272, 272, 277, 277, 283, 283, 314, 314, 316, 316, 375, 375, 380, 380, 412, 412, 464, 464, 518, 518, 534, 534, 567, 567, 594, 594, 600, 600, 891, 891, 957, 957, 988, 988, 994, 994]}, "(0, ζ, 0)": {"ζ = 0": [0, 0, 0, 103, 118, 123, 138, 191, 204, 211, 226, 264, 266, 271, 281, 287, 295, 310, 319, 333, 350, 384, 386, 388, 388, 395, 399, 439, 440, 450, 508, 517, 534, 543, 548, 577, 581, 586, 594, 635, 918, 920, 925, 928, 964, 977, 991, 1028], "ζ = 1/2*": [73, 112, 134, 169, 171, 173, 174, 180, 215, 218, 228, 239, 278, 278, 282, 283, 292, 317, 324, 334, 336, 347, 349, 385, 392, 398, 424, 425, 452, 472, 501, 502, 510, 545, 553, 554, 595, 596, 601, 625, 897, 909, 944, 946, 962, 970, 997, 1026], "ζ = 1": [141, 141, 154, 154, 192, 192, 226, 226, 247, 247, 251, 251, 260, 260, 262, 262, 298, 298, 318, 318, 360, 360, 365, 365, 380, 380, 416, 416, 436, 436, 506, 506, 550, 550, 563, 563, 586, 586, 607, 607, 890, 890, 958, 958, 982, 982, 997, 997]}, "(0, 0, ζ)": {"ζ = 0": [0, 0, 0, 103, 118, 123, 138, 191, 204, 208, 227, 264, 266, 281, 287, 295, 295, 310, 319, 333, 366, 384, 386, 386, 388, 399, 402, 439, 440, 450, 466, 508, 517, 534, 577, 581, 586, 594, 613, 644, 918, 925, 928, 928, 964, 977, 991, 1000], "ζ = 1/2*": [39, 44, 105, 108, 123, 123, 131, 196, 198, 206, 231, 240, 247, 254, 278, 296, 308, 338, 342, 343, 360, 361, 367, 384, 391, 408, 423, 433, 452, 453, 455, 498, 521, 531, 564, 564, 593, 611, 621, 638, 918, 924, 928, 929, 967, 975, 995, 1002], "ζ = 1": [59, 59, 115, 115, 137, 137, 176, 176, 186, 186, 229, 229, 242, 242, 284, 284, 332, 332, 337, 337, 372, 372, 384, 384, 393, 393, 417, 417, 457, 457, 478, 478, 525, 525, 553, 553, 618, 618, 622, 622, 921, 921, 929, 929, 971, 971, 1002, 1002]}}, "density_of_states": {"bin_width_cm-1": 100, "percent_of_modes": [2, 14, 18, 19, 11, 14, 5, 0, 1, 13, 2]}, "mean_frequency_cm-1": 452, "mean_frequency_by_element_cm-1": {"V": 293, "Si": 595, "O": 487}, "debye_temperature_of_the_mean_frequency_K": 867, "widest_gap_cm-1": 246, "branch_groups": [{"branches": 40, "range_cm-1": [0, 644], "kinetic_energy_percent": {"O": 60, "V": 30, "Si": 10}}, {"branches": 8, "range_cm-1": [890, 1066], "kinetic_energy_percent": {"O": 75, "Si": 24}}], "zero_point_energy_meV_per_atom": 84.0, "vibrational_free_energy_meV_per_atom": {"50 K": 84, "100 K": 83, "200 K": 77, "298 K": 65, "600 K": -6, "1000 K": -152}, "vibrational_entropy_J_per_K_mol_atoms": {"50 K": 0.5, "100 K": 2.8, "200 K": 9.1, "298 K": 15.1, "600 K": 29.0, "1000 K": 40.8}, "isochoric_heat_capacity_J_per_K_mol_atoms": {"50 K": 1.5, "100 K": 5.6, "200 K": 12.9, "298 K": 17.0, "600 K": 22.1, "1000 K": 23.8}, "isochoric_specific_heat_at_298_K_J_per_g_K": 0.65, "mean_on_site_force_constant_N_per_m": {"V": 315, "Si": 718, "O": 293}, "rms_displacement_along_one_axis_at_298_K_Å": {"V": 0.063, "Si": 0.06, "O": 0.084}, "rms_displacement_along_one_axis_at_0_K_Å": {"V": 0.038, "Si": 0.039, "O": 0.056}, "rms_displacement_by_axis_at_298_K_Å": {"V": {"a": 0.058, "b": 0.06, "c": 0.071}, "Si": {"a": 0.054, "b": 0.059, "c": 0.066}, "O": {"a": 0.075, "b": 0.081, "c": 0.095}}}, "structure": {"origin_choice": 2, "cell": {"a": 7.503, "b": 7.689, "c": 12.447}, "sites": [["V", "16c", 0, 0, 0], ["Si", "8b", 0.125, 0.125, 0.625], ["O", "8a", 0.125, 0.125, 0.125], ["O", "32h", 0.003, 0.0004, 0.3042]], "relaxed_in": "r²SCAN+U (U = 1 eV on V)", "starting_structure": "a calculated one from the Alexandria database"}, "ground_state": {"method": "r²SCAN+U", "program": "dft", "energy_above_hull_meV_per_atom": 0, "magnetic_order": "antiferromagnetic"}, "notes_on_the_results": {"notes": ["The zone's boundary is listed only where a wave doubles the cell. The softest mode there has 56% of its kinetic energy on O, 31% on V and 13% on Si. O moves furthest.", "The forces are those of its calculated antiferromagnetic order at 0 K.", "Its d or f orbitals are ordered, and how its modes split depends on which of their states the search found.", "The remaining notes are on the crystal's structure and ground state.", "The crystal's relaxation began in space group I4_1/amd with 16 atoms in the primitive cell, and didn't keep that symmetry."]}, "run_times": {"this_property": ["r²SCAN+U single point, 65 runs (spin-polarised): from 12 s (16 atoms, 128 k-points) to 97 s (32 atoms, 64 k-points) on 16 vCPUs, summing to 70 min.", "PBEsol+U single point, 4 runs (16 atoms, spin-polarised): from 7 s (32 k-points, light settings) to 13 s (75 k-points) on 4 vCPUs (AMD EPYC), summing to 40 s.", "PBEsol+U single point (16 atoms, 200 k-points, spin-polarised): 12 s on 16 vCPUs (AMD EPYC).", "PBEsol+U search for the lowest filling of the orbitals, 2 runs (16 atoms, 16 k-points, spin-polarised, light settings): 6 to 31 s each on 4 vCPUs (AMD EPYC).", "PBEsol+U relaxation (16 atoms, 75 k-points, spin-polarised, 6 steps): 11 s on 16 vCPUs (AMD EPYC).", "PBEsol+U single point with band energies, 2 runs (16 atoms, 200 k-points, spin-polarised): 12 s (bands at 10 k-points) and 17 s (bands at 92 k-points) on 16 vCPUs (AMD EPYC).", "PBEsol+U DFPT permittivity and Born charges with their ground state (16 atoms, 128 k-points, 128-point k-mesh for the field's response in a reduced basis, 480-point k-mesh for the sum of the electric susceptibility, spin-polarised): 3.2 min on 16 vCPUs (AMD EPYC).", "phonopy, phonon spectrum and thermal properties from given force constants (16 atoms): 14 s on 4 vCPUs (Intel Xeon).", "phonopy, phonon density of states from given force constants (16 atoms): 3 s on 4 vCPUs (AMD EPYC).", "phonopy, phonon dispersion from given force constants (16 atoms): 2 s on 4 vCPUs (AMD EPYC).", "Together these used 20 vCPU-hours."]}}